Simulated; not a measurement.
{"film": "amorphous SiO₂", "guest": "Ni", "charge": "+1", "method": "Plane-wave PAW DFT in our DFT code, at Γ, in fixed periodic cells with one added atom of the guest. Many starts were proposed by a learned potential, and r²SCAN found every structure here, with a cutoff of 330 eV, coarse grids and a held total spin. Energies are single points at those structures, with a free spin and the program's search for lower electronic states, in r²SCAN, r²SCAN+rVV10 and PBEsol at 570 eV, and in HSE06 and DD-PBE0 at 510 eV. (The cutoffs are smooth, and the program's warnings quote their upper ends, 10% higher.) Another method may prefer another site, spin or path than r²SCAN's. DD-PBE0 is PBE0 with 1/ε∞ of exact exchange, here 0.47. A full shell with a wide gap was tested for a magnetic state only in r²SCAN. There is no spin–orbit coupling, and no thermal or zero-point term. A cell's highest filled and lowest empty Kohn–Sham levels are given where they lie at the guest, shifted for its images, which can put them outside the gap.", "cells": "The film is modelled by 6 periodic cells, with no surface, which were chosen from 12 for a low energy, a wide gap and few dangling bonds. First the learned potential PET-MAD-S 1.6 quenched them from the melt at a median rate of about 80 K/ps, with springs to keep hot anions from pairing. r²SCAN, in an earlier build of our DFT code, then aged each by keeping whichever of over 100 local disturbances lowered it, and r²SCAN+rVV10 relaxed it to zero stress. This record uses 4 of them.", "check_against_measurements": "This missed its check. In SiO₂, r²SCAN's barriers of Na⁺ and Cu⁺ are 32% and 19% under those from transit times in thermal oxide: 0.66 eV (Stagg, Appl. Phys. Lett., 1977) and 0.93 ± 0.2 eV (Shacham-Diamand et al., J. Electrochem. Soc., 1993, where the charge is our assumption). Ag⁺'s and Cs⁺'s are 56% and 35% under measurements that may include an ion's injection or its release from a trap.", "known_errors": "Cells' barriers scatter by a median 21% of their mean. A missed chain leaves a barrier too high, and a missed site too low. Searched twice as hard from another seed, 11 barriers under 2.8 eV moved by a mean of 7% (37% at worst). Higher ones are usually too high: 11 moved by a mean of 12% (39% at worst), mostly downwards. The RPA, at r²SCAN's structures, differed from 113 full shells' barriers by a mean of 4%, and VASP's r²SCAN from 14 barriers by 1%. In cells four times as large, 9 barriers at charge +1 moved by a mean of 1.4%, and 3 other saddles weren't found again. Real films have rarer and deeper traps, and other defects, than a few small cells do.", "film_alone": {"atoms_in_a_cell": {"O": 72, "Si": 36}, "density_g_per_cm3": 2.24, "r²SCAN_permittivity_at_Γ_as_a_median_of_three_cells": {"static": 3.82, "optical": 2.14}, "gap_at_Γ_eV": {"r²SCAN": 6.39, "r²SCAN+rVV10": 6.27, "PBEsol": 5.66, "HSE06": 7.5, "DD-PBE0": 10.58}}, "definitions": "A cell's barrier is the highest top on the lowest chain of hops found that takes the guest from its lowest site to a site at least 10 Å away, and counts from the lowest site. The search, in r²SCAN, pulled the guest from the low sites in many directions, ran elastic bands between some of them, converged the saddles that mattered, and relaxed to both sides of each. The other methods were run only at the first site and r²SCAN's one or two highest tops, so they can miss their own highest. It's that atom's own barrier, with no field and no other defect. The charge is the whole cell's, and the barrier has no correction for its images. The film's strain energy is that of its atoms as they stand, with the guest taken away, over the untouched film. Its lasting change compares the last site with the first, each emptied and relaxed. Two of the film's atoms count as bonded up to 0.33 Å over their covalent radii's sum, unless both are Si, Ge, B or P and they share two or more N, O or C neighbours. A bond is listed as broken or made only if their distance also changes by over 0.5 Å, and a metal's contacts with metals, Si or Ge aren't listed.", "this_charge's_mean_energy_over_the_stablest_at_mid-gap_eV": {"r²SCAN": 0.0, "HSE06": 0.0}, "mean_barrier_eV": {"r²SCAN": 0.82, "r²SCAN+rVV10": 0.84, "PBEsol": 0.87, "HSE06": 0.73, "DD-PBE0": 0.75}, "methods_spread_percent_of_r²SCAN's": 17, "methods_agree_on_the_cells'_order": true, "rates": {"about": "log₁₀ of the rate a second of such a move, from each method's mean barrier, with an assumed prefactor of 10¹³ a second, no field, and the film and the charge unchanged. An error of 0.2 eV is 1.5 powers of ten at 400 °C.", "100 °C": {"r²SCAN": 1.9, "r²SCAN+rVV10": 1.7, "PBEsol": 1.2, "HSE06": 3.1, "DD-PBE0": 2.9, "r²SCAN's_slowest_and_fastest_cells": [-0.3, 4.3]}, "400 °C": {"r²SCAN": 6.9, "r²SCAN+rVV10": 6.7, "PBEsol": 6.5, "HSE06": 7.5, "DD-PBE0": 7.4, "r²SCAN's_slowest_and_fastest_cells": [5.7, 8.2]}}, "by_cell": {"cell 1": {"search": "192 pulls and 24 bands met 75 sites and 19 converged saddles, in 6,010 force calls, of which the last 3,954 gained little or nothing.", "barrier_eV": {"r²SCAN": 0.64, "r²SCAN+rVV10": 0.69, "PBEsol": 0.67, "HSE06": 0.56, "DD-PBE0": 0.57}, "r²SCAN": {"lowest_site": {"film's_bonds_changed": "none", "neighbours_Å": "O 2.01, O 2.12, O 2.13, O 2.18", "guest's_Bader_charge_e": 0.75, "cell's_moment_μB": 1.0, "guest's_Hirshfeld_moment_μB": 0.94, "highest_filled_level": {"over_the_film's_valence_edge_eV": 2.43, "share_on_the_guest": 0.92}, "lowest_empty_level": {"over_the_film's_valence_edge_eV": 4.48, "share_on_the_guest": 0.85}, "film's_strain_energy_eV": 0.6, "atoms_within_3.6_Å_of_the_guest_xyz": "O 0.60 0.02 -1.92; O -1.98 0.53 0.51; O -0.21 0.17 2.11; O 1.94 -0.40 0.91; Si 1.20 -0.60 2.36; Si -1.52 1.12 1.98; Si 1.92 1.06 -1.99; O 1.15 -2.79 -0.22; O 1.22 2.41 -1.49; Si 0.05 -0.95 -3.16; Si -3.30 -0.01 -0.32; O 3.14 0.58 -1.06; O -1.13 2.65 1.79; O 0.95 -2.18 2.44; O -2.94 -1.46 -0.90; Si 3.42 -0.41 0.19"}, "highest_top": {"distance_from_the_lowest_site_Å": 6.2, "film's_bonds_changed_since_then": "none", "neighbours_Å": "O 1.93, O 1.96, O 2.46", "guest's_Bader_charge_e": 0.78, "cell's_moment_μB": 1.0, "guest's_Hirshfeld_moment_μB": 0.96, "highest_filled_level": {"over_the_film's_valence_edge_eV": 2.83, "share_on_the_guest": 0.92}, "lowest_empty_level": {"over_the_film's_valence_edge_eV": 4.14, "share_on_the_guest": 0.89}, "film's_strain_energy_eV": 0.54, "atoms_within_3.6_Å_of_the_guest_xyz": "O -0.75 1.77 0.15; O -1.17 -1.27 0.92; O -1.12 -1.46 -1.64; Si -1.52 -2.30 -0.33; O 1.74 1.96 1.22; Si 0.45 2.78 0.72; Si -2.41 2.05 0.12; O -2.98 0.92 -0.88; Si -1.71 -1.40 2.50; O -0.55 -3.54 -0.14"}, "hops": [{"top_eV": 0.6, "neighbours_at_the_top_Å": "O 2.00, O 2.05, O 2.12", "next_site_eV": 0.1, "neighbours_there_Å": "O 1.97, O 2.03, O 2.08", "guest_moves_Å": 4.0, "film's_largest_move_Å": 0.3, "lesser_sites_passed": 4}, {"top_eV": 0.3, "top_is": "the highest point of a pull or a band, as no saddle converged", "neighbours_at_the_top_Å": "O 2.09, O 2.10, O 2.30", "next_site_eV": 0.15, "neighbours_there_Å": "O 1.95, O 2.02, O 2.17", "guest_moves_Å": 2.7, "film's_largest_move_Å": 0.5}, {"top_eV": 0.41, "neighbours_at_the_top_Å": "O 1.91, O 1.94", "next_site_eV": 0.24, "neighbours_there_Å": "O 2.08, O 2.10, O 2.12", "guest_moves_Å": 3.9, "film's_largest_move_Å": 0.5, "lesser_sites_passed": 4}, {"top_eV": 0.51, "neighbours_at_the_top_Å": "O 2.02, O 2.06, O 2.45", "next_site_eV": 0.08, "neighbours_there_Å": "O 1.94, O 2.05, O 2.09", "guest_moves_Å": 1.5, "film's_largest_move_Å": 0.5}, {"top_eV": 0.64, "neighbours_at_the_top_Å": "O 1.93, O 1.96, O 2.46", "next_site_eV": 0.24, "neighbours_there_Å": "O 2.02, O 2.09, O 2.14", "guest_moves_Å": 3.5, "film's_largest_move_Å": 0.3, "lesser_sites_passed": 2}, {"top_eV": 0.48, "neighbours_at_the_top_Å": "O 1.95, O 2.08, O 2.38, O 2.38", "next_site_eV": 0.28, "neighbours_there_Å": "O 1.92, O 2.01, O 2.11", "guest_moves_Å": 2.9, "film's_largest_move_Å": 0.3, "lesser_sites_passed": 2}], "film's_bonds_changed_at_the_end": "none", "lasting_change_in_the_film_eV": 0.0}}, "cell 2": {"search": "224 pulls and 10 bands met 76 sites and 31 converged saddles, in 6,079 force calls, of which the last 3,922 gained little or nothing.", "barrier_eV": {"r²SCAN": 0.74, "r²SCAN+rVV10": 0.74, "PBEsol": 0.89, "HSE06": 0.67, "DD-PBE0": 0.7}, "r²SCAN": {"lowest_site": {"film's_bonds_changed": "none", "neighbours_Å": "O 2.06, O 2.10, O 2.12, O 2.14", "guest's_Bader_charge_e": 0.77, "cell's_moment_μB": 1.0, "guest's_Hirshfeld_moment_μB": 0.94, "highest_filled_level": {"over_the_film's_valence_edge_eV": 2.68, "share_on_the_guest": 0.92}, "lowest_empty_level": {"over_the_film's_valence_edge_eV": 4.84, "share_on_the_guest": 0.87}, "film's_strain_energy_eV": 0.64, "atoms_within_3.6_Å_of_the_guest_xyz": "O -1.97 -0.25 -0.55; O 1.14 0.56 -1.68; O -1.13 -0.48 1.73; O 1.86 0.80 0.69; Si 1.83 1.71 -0.69; O 0.83 -2.13 1.60; Si -2.61 -0.33 1.00; Si -0.20 -1.44 2.65; O 0.88 2.98 -0.59; Si -2.29 -0.49 -2.16; Si 1.48 -0.30 -3.05; Si 3.24 0.19 1.41; O -1.76 0.81 -2.97"}, "highest_top": {"distance_from_the_lowest_site_Å": 6.5, "film's_bonds_changed_since_then": "none", "neighbours_Å": "O 2.00, O 2.40", "guest's_Bader_charge_e": 0.8, "cell's_moment_μB": 1.0, "guest's_Hirshfeld_moment_μB": 0.98, "highest_filled_level": {"over_the_film's_valence_edge_eV": 2.51, "share_on_the_guest": 0.94}, "lowest_empty_level": {"over_the_film's_valence_edge_eV": 3.93, "share_on_the_guest": 0.87}, "film's_strain_energy_eV": 0.61, "atoms_within_3.6_Å_of_the_guest_xyz": "O -0.16 -1.75 0.95; O 0.93 -1.22 -1.85; O -2.18 0.63 1.18; O 0.67 2.68 0.41; O -2.04 -1.87 -0.80; Si -1.06 -2.82 0.01; Si 0.49 -2.01 2.48; O 2.74 0.67 -1.79; O 2.51 1.34 1.76; O -3.06 0.50 -1.27; Si 1.83 -0.21 -2.81; O 0.50 -0.60 3.28; Si -3.12 1.40 0.06; Si 1.42 2.54 1.87; Si 1.27 -2.82 -1.66"}, "hops": [{"top_eV": 0.69, "neighbours_at_the_top_Å": "O 1.92, O 1.95, O 2.42", "next_site_eV": 0.26, "neighbours_there_Å": "O 1.90, O 1.98, O 2.07", "guest_moves_Å": 2.6, "film's_largest_move_Å": 0.2, "lesser_sites_passed": 2}, {"top_eV": 0.53, "neighbours_at_the_top_Å": "O 1.85, O 1.89", "next_site_eV": 0.07, "neighbours_there_Å": "O 1.95, O 2.04, O 2.07", "guest_moves_Å": 1.8, "film's_largest_move_Å": 0.2}, {"top_eV": 0.58, "neighbours_at_the_top_Å": "O 2.11, O 2.11, O 2.23", "next_site_eV": 0.46, "neighbours_there_Å": "O 2.01, O 2.02, O 2.19, O 2.23", "guest_moves_Å": 3.1, "film's_largest_move_Å": 0.2, "lesser_sites_passed": 2}, {"top_eV": 0.59, "neighbours_at_the_top_Å": "O 1.93, O 1.95", "next_site_eV": 0.41, "neighbours_there_Å": "O 2.06, O 2.15, O 2.29", "guest_moves_Å": 1.8, "film's_largest_move_Å": 0.3}, {"top_eV": 0.74, "neighbours_at_the_top_Å": "O 2.00, O 2.40", "next_site_eV": 0.1, "neighbours_there_Å": "O 1.92, O 2.01, O 2.12", "guest_moves_Å": 2.6, "film's_largest_move_Å": 0.3, "lesser_sites_passed": 1}, {"top_eV": 0.65, "neighbours_at_the_top_Å": "O 1.98, O 2.09, O 2.43", "next_site_eV": 0.54, "neighbours_there_Å": "O 1.91, O 1.94", "guest_moves_Å": 3.8, "film's_largest_move_Å": 0.1, "lesser_sites_passed": 3}], "film's_bonds_changed_at_the_end": "none", "lasting_change_in_the_film_eV": 0.0}}, "cell 3": {"search": "353 pulls and 24 bands met 91 sites and 34 converged saddles, in 9,325 force calls, of which the last 3,998 gained little or nothing.", "barrier_eV": {"r²SCAN": 0.98, "r²SCAN+rVV10": 0.99, "PBEsol": 0.99, "HSE06": 0.95, "DD-PBE0": 1.0}, "r²SCAN": {"lowest_site": {"film's_bonds_changed": "none", "neighbours_Å": "O 2.00, O 2.02, O 2.08", "guest's_Bader_charge_e": 0.77, "cell's_moment_μB": 1.0, "guest's_Hirshfeld_moment_μB": 0.95, "highest_filled_level": {"over_the_film's_valence_edge_eV": 2.66, "share_on_the_guest": 0.94}, "lowest_empty_level": {"over_the_film's_valence_edge_eV": 4.25, "share_on_the_guest": 0.84}, "film's_strain_energy_eV": 0.55, "atoms_within_3.6_Å_of_the_guest_xyz": "O 1.21 1.54 0.43; O -1.28 -1.50 0.43; O -0.14 0.26 -2.06; Si -1.64 -1.38 2.08; O 2.44 -0.23 1.81; Si 0.98 2.88 -0.53; O -0.44 -0.78 2.98; Si 1.19 0.97 -2.76; Si 2.55 1.30 1.38; Si -2.44 -2.01 -0.70; O -2.24 -1.20 -2.04; O -0.60 3.22 -0.47; Si -1.45 -0.22 -3.01; O 1.52 2.32 -1.95; O -2.85 -0.35 2.04"}, "highest_top": {"distance_from_the_lowest_site_Å": 10.2, "film's_bonds_changed_since_then": "none", "neighbours_Å": "O 2.00, O 2.05", "guest's_Bader_charge_e": 0.8, "cell's_moment_μB": 1.0, "guest's_Hirshfeld_moment_μB": 0.97, "highest_filled_level": {"over_the_film's_valence_edge_eV": 2.59, "share_on_the_guest": 0.93}, "lowest_empty_level": {"over_the_film's_valence_edge_eV": 3.91, "share_on_the_guest": 0.91}, "film's_strain_energy_eV": 0.5, "atoms_within_3.6_Å_of_the_guest_xyz": "O -1.30 -1.08 -1.07; O -0.45 -0.31 1.98; O 0.65 -2.41 1.04; O 0.95 -1.18 -2.35; Si -0.64 -1.97 1.94; O -1.27 2.12 1.72; Si -0.56 -1.78 -2.36; O 2.83 -1.13 0.00; Si -2.68 -1.53 -0.25; O -2.06 -2.14 1.13; Si -0.99 0.99 2.86; Si 2.26 -2.16 1.15; O -3.52 -0.15 -0.22; O -2.64 1.90 -1.49"}, "hops": [{"top_eV": 0.61, "neighbours_at_the_top_Å": "O 2.04, O 2.04, O 2.08, O 2.46", "next_site_eV": 0.51, "neighbours_there_Å": "O 1.93, O 1.96, O 2.15", "guest_moves_Å": 1.8, "film's_largest_move_Å": 0.2}, {"top_eV": 0.83, "neighbours_at_the_top_Å": "O 2.01, O 2.04, O 2.44", "next_site_eV": 0.67, "neighbours_there_Å": "O 1.89, O 1.90", "guest_moves_Å": 2.5, "film's_largest_move_Å": 0.2, "lesser_sites_passed": 3}, {"top_eV": 0.98, "neighbours_at_the_top_Å": "O 1.99, O 2.02", "next_site_eV": 0.67, "neighbours_there_Å": "O 1.94, O 1.97, O 2.19", "guest_moves_Å": 2.9, "film's_largest_move_Å": 0.3, "lesser_sites_passed": 2}, {"top_eV": 0.82, "neighbours_at_the_top_Å": "O 1.94, O 2.00, O 2.11", "next_site_eV": 0.67, "neighbours_there_Å": "O 1.94, O 2.02, O 2.18, O 2.35", "guest_moves_Å": 2.0, "film's_largest_move_Å": 0.3}, {"top_eV": 0.86, "neighbours_at_the_top_Å": "O 1.96, O 1.99, O 2.47", "next_site_eV": 0.71, "neighbours_there_Å": "O 2.03, O 2.06, O 2.20, O 2.45", "guest_moves_Å": 2.7, "film's_largest_move_Å": 0.5, "lesser_sites_passed": 2}, {"top_eV": 0.98, "neighbours_at_the_top_Å": "O 2.00, O 2.05", "next_site_eV": 0.26, "neighbours_there_Å": "O 2.04, O 2.06, O 2.19, O 2.35", "guest_moves_Å": 2.5, "film's_largest_move_Å": 0.4}], "film's_bonds_changed_at_the_end": "none", "lasting_change_in_the_film_eV": 0.0}}, "cell 4": {"search": "358 pulls and 15 bands met 83 sites and 40 converged saddles, in 7,733 force calls, of which the last 3,581 gained little or nothing.", "barrier_eV": {"r²SCAN": 0.9, "r²SCAN+rVV10": 0.93, "PBEsol": 0.93, "HSE06": 0.75, "DD-PBE0": 0.75}, "r²SCAN": {"lowest_site": {"film's_bonds_changed": "none", "neighbours_Å": "O 2.04, O 2.04, O 2.06, O 2.08", "guest's_Bader_charge_e": 0.76, "cell's_moment_μB": 1.0, "guest's_Hirshfeld_moment_μB": 0.94, "highest_filled_level": {"over_the_film's_valence_edge_eV": 2.88, "share_on_the_guest": 0.92}, "lowest_empty_level": {"over_the_film's_valence_edge_eV": 4.99, "share_on_the_guest": 0.85}, "film's_strain_energy_eV": 0.54, "atoms_within_3.6_Å_of_the_guest_xyz": "O -0.37 -1.15 -1.64; O 1.08 -1.10 1.34; O 0.23 1.84 0.91; O -1.74 1.09 -0.37; Si -1.33 2.28 0.68; O -0.62 -2.90 0.35; Si -1.03 -2.61 -1.18; Si 0.41 -2.62 1.54; Si -0.66 -0.23 -2.99; O 0.49 0.92 -2.93; Si 1.70 2.26 1.50; Si 1.62 -0.42 2.76; O 2.26 0.99 2.36; Si -2.84 1.16 -1.59; O -2.13 0.42 -2.84"}, "highest_top": {"distance_from_the_lowest_site_Å": 11.1, "film's_bonds_changed_since_then": "none", "neighbours_Å": "O 1.96, O 2.03, O 2.38", "guest's_Bader_charge_e": 0.77, "cell's_moment_μB": 1.0, "guest's_Hirshfeld_moment_μB": 0.96, "highest_filled_level": {"over_the_film's_valence_edge_eV": 2.24, "share_on_the_guest": 0.93}, "lowest_empty_level": {"over_the_film's_valence_edge_eV": 3.66, "share_on_the_guest": 0.87}, "film's_strain_energy_eV": 0.6, "atoms_within_3.6_Å_of_the_guest_xyz": "O 1.54 -1.06 0.56; O -1.44 0.15 -1.43; O -2.03 -0.65 1.07; O 0.44 1.64 -1.96; Si -2.41 -0.82 -0.52; Si -0.65 0.76 -2.77; O 1.16 -1.88 -1.95; Si 1.90 -2.25 -0.60; O -2.08 -2.33 -0.86; Si 2.40 -1.10 1.97; O 0.68 3.50 -0.22"}, "hops": [{"top_eV": 0.72, "neighbours_at_the_top_Å": "O 1.97, O 2.12", "next_site_eV": 0.51, "neighbours_there_Å": "O 2.02, O 2.09, O 2.11", "guest_moves_Å": 2.8, "film's_largest_move_Å": 0.2}, {"top_eV": 0.74, "neighbours_at_the_top_Å": "O 1.99, O 2.05", "next_site_eV": 0.54, "neighbours_there_Å": "O 1.96, O 2.02, O 2.02", "guest_moves_Å": 1.9, "film's_largest_move_Å": 0.3}, {"top_eV": 0.81, "neighbours_at_the_top_Å": "O 2.06, O 2.06, O 2.20", "next_site_eV": 0.68, "neighbours_there_Å": "O 2.01, O 2.08, O 2.14", "guest_moves_Å": 3.5, "film's_largest_move_Å": 0.4, "lesser_sites_passed": 3}, {"top_eV": 0.81, "neighbours_at_the_top_Å": "O 2.02, O 2.15, O 2.48", "next_site_eV": 0.23, "neighbours_there_Å": "O 2.07, O 2.10, O 2.21, O 2.28", "guest_moves_Å": 2.4, "film's_largest_move_Å": 0.3, "lesser_sites_passed": 2}, {"top_eV": 0.81, "neighbours_at_the_top_Å": "O 2.03, O 2.05, O 2.42", "next_site_eV": 0.6, "neighbours_there_Å": "O 2.01, O 2.02, O 2.05", "guest_moves_Å": 2.1, "film's_largest_move_Å": 0.4}, {"top_eV": 0.9, "neighbours_at_the_top_Å": "O 1.96, O 2.03, O 2.38", "next_site_eV": 0.44, "neighbours_there_Å": "O 1.94, O 1.99, O 2.10", "guest_moves_Å": 3.1, "film's_largest_move_Å": 0.3, "lesser_sites_passed": 1}], "film's_bonds_changed_at_the_end": "none", "lasting_change_in_the_film_eV": 0.0}}}, "run_times": ["further relaxations at one charge, in r²SCAN at the searches' cutoff, in our DFT code (109 atoms): 115 s on one H100.", "a stretch of the search for hops, in r²SCAN at the searches' cutoff, in our DFT code, 4 runs (109 atoms): 1,675 to 3,246 s each on one H200.", "single points in r²SCAN, with the search for lower states, in our DFT code, 12 runs (108 to 109 atoms): 79 to 479 s each on 8 vCPUs (AMD EPYC).", "single points in r²SCAN, then r²SCAN+rVV10, then PBEsol, with the search for lower states, in our DFT code, 12 runs (109 atoms): 114 to 227 s each on 8 vCPUs (AMD EPYC).", "single points in HSE06, then DD-PBE0, with the search for lower states, in our DFT code, 12 runs (109 atoms): 28 to 45 s each on one H200.", "relaxations of the film with the guest taken out, in r²SCAN at the searches' cutoff, in our DFT code, 4 runs (108 atoms): 93 to 166 s each on 4 vCPUs (AMD EPYC).", "further relaxations at one charge, in r²SCAN at the searches' cutoff, in our DFT code, 3 runs (109 atoms): 107 to 143 s each on one H200.", "bands that could complete a lower chain, in r²SCAN at the searches' cutoff, in our DFT code, 2 runs (109 atoms): 37 to 119 s each on one H100."]}